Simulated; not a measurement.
{"title": "SiH₂Cl* + H* → SiH₂* + HCl(g), at two bonded surface atoms (Ge–SiH₂Cl and Ge–H) on otherwise H-covered Ge(110)", "sort": "elimination from an adsorbed fragment", "process": "epitaxy on Ge from the vapour, or its doping, pretreatment or contamination", "equation": "SiH₂Cl* + H* → SiH₂* + HCl(g)", "surface": "H-covered Ge(110): unreconstructed. Each dangling bond bears H, except at the reacting site. The site is two bonded surface atoms (Ge and Ge), of which the first bears SiH₂Cl and the second H. In the equation, * marks a group on the surface.", "series": [{"series": "elimination from an adsorbed fragment, as the crystal changes (reaction: SiH₂Cl* + H* → SiH₂* + HCl(g); face: (110); cover of the other sites: H; site: two bonded surface atoms)", "what_changes": "the crystal", "here": "Ge, at two bonded surface atoms (Ge–SiH₂Cl and Ge–H)"}, {"series": "elimination from an adsorbed fragment, as the face changes (reaction: SiH₂Cl* + H* → SiH₂* + HCl(g); crystal: Ge; cover of the other sites: H)", "what_changes": "the face", "here": "(110), at two bonded surface atoms (Ge–SiH₂Cl and Ge–H)"}, {"series": "elimination from an adsorbed fragment, as the reaction changes (crystal: Ge; face: (110); cover of the other sites: H; site: two bonded surface atoms)", "what_changes": "the reaction", "here": "SiH₂Cl* + H* → SiH₂* + HCl(g), at two bonded surface atoms (Ge–SiH₂Cl and Ge–H)"}], "method": {"slab": "The slab has 5 atomic layers, and was built at the bulk's r²SCAN+rVV10 lattice constants. Its lowest layer is held, as is the underside's ending of H. The top's reconstruction and cover were chosen, and weren't tested against others. For this record DFT relaxed all but the 24 held atoms of the slab's 87 (Ge₆₀SiH₂₅Cl), in a periodic cell of 12.00 by 11.31 Å at 90° (1.36 nm²) that is 25 Å high.", "dft": "Plane-wave PAW DFT in our DFT code, with a cutoff of 510 eV (around which the plane waves fade out), a 2×2 mesh of k-points shifted from Γ by 0.5 and 0.5 of a step, Gaussian smearing of 0.02 eV and a dipole correction. Each gas is one molecule in a box, at the same cutoff. Structures were converged on r²SCAN+rVV10's own forces, to 0.03 eV/Å unless a doubt says otherwise, by our optimiser, in which a learned potential only chooses the next point. Each energy is then a single point with a search for lower electronic states, magnetic ones included. The values in HSE06-D3(BJ), rev-vdW-DF2 and RPBE are such single points on r²SCAN+rVV10's structures, and not those methods' own minima or saddles. RPBE has no dispersion term, so can put a state that dispersion binds, as it does a large adsorbed molecule, far too high.", "search": "Paths were searched with the potential PET-MAD (PET-MAD-S 1.6, learned from r²SCAN without spin), with D3(BJ) added. From 2 choices of reacting atoms it relaxed 109 poses with the bonds half made, tried to climb from 10 of them to saddles, and drove the bonds from 10 other starts, and found 15 paths, repeats included. The choices were of these sorts: the group's Cl leaves with the other site's H; the group's Cl leaves with the other site's H, and its Si atom bonds to that site. 2 of the lowest paths were then tried in DFT. The record gives one that runs downhill from the gas if there is one, and otherwise the lowest, preferring those without side reactions. Each saddle has a negative curvature in DFT, and was followed down on both sides. A lower path, or another reaction altogether, may exist.", "zero_point_terms": "They are harmonic, from the vibrations of 12 atoms at and around the reacting bonds, with all the others held. Each is for r²SCAN+rVV10's own states, and needn't suit a method whose value is between others."}, "known_errors": ["This sort of step hasn't been checked against measurements. Where 17 of our saddles' energies from the gas were set against experiments, mostly for small molecules on silicon and metals, r²SCAN+rVV10 was off by 0.38 eV on average (70% of their mean size), and too low in 16. On the same structures the error was 0.30 eV (55%) in rev-vdW-DF2, 0.28 eV (51%) in RPBE.", "In 94 random steps of this kind, a second search with two to four times the tries found a path more than 0.1 eV lower, or one with no barrier, in 6, where barriers averaged 1.0 eV. Six slower ones hadn't ended, and neither search can find a mechanism that wasn't among its routes.", "On our structures, mostly of non-metals, VASP's single points repeated 133 of r²SCAN+rVV10's barriers to 0.008 eV on average (1% of their mean size), and 159 reaction energies to 0.012 eV (1%). A finer k-mesh moved such values by under 0.01 eV on average (under 1%), and by 0.17 eV at most.", "Energies are electronic ones, extrapolated to no smearing, with no zero-point, thermal or entropy terms and no spin–orbit coupling. They hold for this slab and coverage, and the slab's size wasn't varied for this case."], "doubts": ["Some of these results are doubtful; see the notes after them."], "reacting_bonds": {"site_and_mechanism": "the group's Cl leaves with the other site's H", "bonds_to_form": ["Cl85–H83"], "bonds_to_break": ["Si84–Cl85", "Ge4–H83"]}, "outcome": "One saddle was found on the path. The path's largest rise is from the surface before the step to the products apart.", "values": [{"quantity": "barrier", "definition": "The energy of the saddle less that of the surface before the step.", "eV": {"r²SCAN+rVV10": 2.24, "HSE06-D3(BJ)": 2.3, "rev-vdW-DF2": 1.86, "RPBE": 1.95}, "agreement": "The slab's 3 methods with dispersion span 0.44 eV, or 20% of r²SCAN+rVV10's value.", "zero_point_term_to_add_eV": {"r²SCAN+rVV10": -0.12}}, {"quantity": "reverse barrier, with further reactions", "definition": "The energy of the saddle less that of the path's end. It isn't that of the equation as written, since other bonds have changed too (in the path's end, H81–Si84 formed).", "eV": {"r²SCAN+rVV10": 0.07, "HSE06-D3(BJ)": 0.14, "rev-vdW-DF2": 0.15, "RPBE": 0.21}, "agreement": "The slab's 3 methods with dispersion span 0.08 eV.", "zero_point_term_to_add_eV": {"r²SCAN+rVV10": -0.05}}, {"quantity": "largest rise, with further reactions", "definition": "Each method's own largest rise from one state to a later one, between the reactants and the products, among the states that it calculated. In r²SCAN+rVV10 it's from the surface before the step to the products apart. It isn't that of the equation as written, since other bonds have changed too (in the surface after the step, H81–Si84 formed, and Ge11–H81 parted).", "eV": {"r²SCAN+rVV10": 2.5, "HSE06-D3(BJ)": 2.5, "rev-vdW-DF2": 1.97, "RPBE": 1.95}, "agreement": "The slab's 3 methods with dispersion span 0.53 eV, or 21% of r²SCAN+rVV10's value.", "zero_point_term_to_add_eV": {"r²SCAN+rVV10": -0.1}}, {"quantity": "reaction energy, with further reactions", "definition": "The energy of the products apart less that of the surface before the step. It's negative where the step releases energy. The surface after was relaxed from this path's end, and may not be in its lowest form. It isn't that of the equation as written, since other bonds have changed too (in the surface after the step, H81–Si84 formed, and Ge11–H81 parted).", "eV": {"r²SCAN+rVV10": 2.5, "HSE06-D3(BJ)": 2.5, "rev-vdW-DF2": 1.97, "RPBE": 1.74}, "agreement": "The slab's 3 methods with dispersion agree on the sign, and span 0.53 eV, or 21% of r²SCAN+rVV10's value. RPBE, without dispersion, has the same sign as r²SCAN+rVV10.", "zero_point_term_to_add_eV": {"r²SCAN+rVV10": -0.1}}, {"quantity": "reaction energy to the lowest product found", "definition": "The same equation's energy, to the lowest product of a separate search over sites and conformers, which a learned potential proposed and DFT relaxed. No path to that product was calculated. This case's series take this value. Its route or site, before it relaxed: the group's Cl leaves with the other site's H, and its Si atom bonds to that site. In it Ge4 is bonded to Si84, Ge16, Ge7 and Ge8; Si84 is bonded to H86, H87, Ge8 and Ge4.", "eV": {"r²SCAN+rVV10": 2.42, "HSE06-D3(BJ)": 2.47, "rev-vdW-DF2": 2.28, "RPBE": 1.96}, "agreement": "The slab's 3 methods with dispersion agree on the sign, and span 0.19 eV, or 8% of r²SCAN+rVV10's value. RPBE, without dispersion, has the same sign as r²SCAN+rVV10."}, {"quantity": "reaction energy before anything leaves, with further reactions", "definition": "The energy of the path's end less that of the surface before the step. It isn't that of the equation as written, since other bonds have changed too (in the path's end, H81–Si84 formed).", "eV": {"r²SCAN+rVV10": 2.17, "HSE06-D3(BJ)": 2.16, "rev-vdW-DF2": 1.71, "RPBE": 1.74}, "agreement": "The slab's 3 methods with dispersion agree on the sign, and span 0.46 eV, or 21% of r²SCAN+rVV10's value. RPBE, without dispersion, has the same sign as r²SCAN+rVV10.", "zero_point_term_to_add_eV": {"r²SCAN+rVV10": -0.08}}, {"quantity": "desorption energy of what leaves, with further reactions", "definition": "The energy of the products apart less that of the path's end. It includes the surface's relaxation afterwards, and no barrier to it was searched for. It isn't that of the equation as written, since other bonds have changed too (in the surface after the step, H81–Si84 formed, and Ge11–H81 parted; in the path's end, H81–Si84 formed).", "eV": {"r²SCAN+rVV10": 0.33, "HSE06-D3(BJ)": 0.34, "rev-vdW-DF2": 0.25, "RPBE": 0.0}, "agreement": "The slab's 3 methods with dispersion agree on the sign, and span 0.09 eV, or 27% of r²SCAN+rVV10's value.", "zero_point_term_to_add_eV": {"r²SCAN+rVV10": -0.02}}], "rate_constants": {"about": "log₁₀ of rates in s⁻¹ over one saddle at one site, by harmonic transition-state theory. Each takes its method's energies, and r²SCAN+rVV10's quantum vibrations of the atoms that the zero-point terms cover, with those under 50 cm⁻¹ raised to that. The spread is that of the methods with dispersion. It isn't the whole error, since tunnelling, other paths, anharmonic motion and the other atoms' entropy are left out. None is given where a barrier is too low for the theory, or from a molecule that the method binds by under 3kT. They haven't been checked against measurements, and aren't rates of growth or etching.", "tables": [{"of": "From the surface before the step over the saddle. The products lie above this saddle, so the whole step can be far slower.", "rates": [{"celsius": 300, "log10_per_second": {"r²SCAN+rVV10": -6.0, "HSE06-D3(BJ)": -6.5, "rev-vdW-DF2": -2.6, "RPBE": -3.4}, "spread_in_decades": 3.9}, {"celsius": 400, "log10_per_second": {"r²SCAN+rVV10": -3.2, "HSE06-D3(BJ)": -3.6, "rev-vdW-DF2": -0.3, "RPBE": -1.0}, "spread_in_decades": 3.3}, {"celsius": 500, "log10_per_second": {"r²SCAN+rVV10": -1.1, "HSE06-D3(BJ)": -1.5, "rev-vdW-DF2": 1.4, "RPBE": 0.8}, "spread_in_decades": 2.9}]}]}, "states": {"about": "All of these are r²SCAN+rVV10's, unless a key names another method. An atom's number is its place in the cell, and a bonded neighbour is any atom within about 1.3 times the sum of the covalent radii, which at a saddle can be a mere contact. Energies count from the surface before the step, with any arriving gas far away. An imaginary wavenumber is from DFT's curvature along a direction that the optimiser's model gave, so its size is a lower limit. Stiff vibrations are the harmonic ones above 1300 cm⁻¹, of the atoms around the reacting bonds alone. Bader's charges are left out where their basins were doubtful, and on a slab with covalent bonds between like atoms, where their signs can mislead. Löwdin's are on another scale, and are too positive by the electrons that their orbitals miss, as their mean shows. A slab's gap and edges are those of the whole thin slab at its k-points, surface states and underside included, so they aren't the material's own. Those points omit Γ, so they can overstate even the slab's gap, and serve only to compare states. Where a molecule has no bound empty level, its LUMO is a state of its box. The dipole is the whole cell's, and is positive where its positive end is on top.", "in_order": [{"state": "the surface before the step", "is": "a minimum", "energy_eV": 0.0, "lengths_Å": {"Cl85–H83": 3.45, "Si84–Cl85": 2.07, "Ge4–H83": 1.54}, "stiff_vibrations_per_cm": [2036, 2052, 2056, 2204, 2239], "bonded_neighbours_Å": {"Ge4": "H83 1.54, Ge7 2.43, Ge16 2.44, Ge8 2.44", "H83": "Ge4 1.54", "Si84": "H87 1.48, H86 1.48, Cl85 2.07, Ge8 2.39", "Cl85": "Si84 2.07"}, "loewdin_charges_e": {"Ge4": 0.1, "H83": -0.02, "Si84": 0.65, "Cl85": -0.25, "mean of all atoms": 0.03}, "gap_eV": {"r²SCAN+rVV10": 2.1, "HSE06-D3(BJ)": 2.46}, "band_edges_from_the_vacuum_eV": {"r²SCAN+rVV10": {"highest_filled": -5.14, "lowest_empty": -3.04}, "HSE06-D3(BJ)": {"highest_filled": -5.32, "lowest_empty": -2.86}}, "dipole_e_Å": -0.13}, {"state": "the path's start", "is": "a minimum", "energy_eV": 0.0, "lengths_Å": {"Cl85–H83": 3.32, "Si84–Cl85": 2.07, "Ge4–H83": 1.54}}, {"state": "the saddle", "is": "a saddle", "energy_eV": 2.24, "lengths_Å": {"Cl85–H83": 1.44, "Si84–Cl85": 2.75, "Ge4–H83": 1.99}, "angles_deg": {"Si84–Cl85–H83": 98, "Ge4–H83–Cl85": 156}, "imaginary_wavenumber_per_cm": 181, "stiff_vibrations_per_cm": [1333, 2020, 2216, 2248], "bonded_neighbours_Å": {"Ge4": "Ge7 2.47, Ge8 2.50, Ge16 2.52", "H83": "Cl85 1.44", "Si84": "H87 1.48, H86 1.48, H81 1.78, Ge8 2.40", "Cl85": "H83 1.44"}, "loewdin_charges_e": {"Ge4": -0.13, "H83": 0.17, "Si84": 0.5, "Cl85": -0.21, "mean of all atoms": 0.03}, "gap_eV": {"r²SCAN+rVV10": 1.17, "HSE06-D3(BJ)": 1.54}, "dipole_e_Å": -0.14, "other_bonds_since_the_reactants": "H81–Si84 formed"}, {"state": "the path's end", "is": "a minimum", "energy_eV": 2.17, "lengths_Å": {"Cl85–H83": 1.33, "Si84–Cl85": 3.48, "Ge4–H83": 2.25}, "stiff_vibrations_per_cm": [1553, 2016, 2195, 2217, 2235], "bonded_neighbours_Å": {"Ge4": "Ge7 2.47, Ge16 2.51, Ge8 2.52", "H83": "Cl85 1.33", "Si84": "H87 1.48, H86 1.48, H81 1.59, Ge8 2.40", "Cl85": "H83 1.33"}, "loewdin_charges_e": {"Ge4": -0.14, "H83": 0.21, "Si84": 0.47, "Cl85": -0.23, "mean of all atoms": 0.03}, "gap_eV": {"r²SCAN+rVV10": 0.87, "HSE06-D3(BJ)": 1.18}, "dipole_e_Å": -0.28, "other_bonds_since_the_reactants": "H81–Si84 formed, and Ge11–H81 parted"}, {"state": "the surface after the step", "is": "a minimum", "stiff_vibrations_per_cm": [1800, 2004, 2197, 2216], "bonded_neighbours_Å": {"Ge4": "Ge7 2.49, Ge16 2.52, Ge8 2.52", "Si84": "H87 1.48, H86 1.49, H81 1.54, Ge8 2.39"}, "loewdin_charges_e": {"Ge4": -0.12, "Si84": 0.44, "mean of all atoms": 0.03}, "gap_eV": {"r²SCAN+rVV10": 0.73, "HSE06-D3(BJ)": 1.02}, "band_edges_from_the_vacuum_eV": {"r²SCAN+rVV10": {"highest_filled": -4.95, "lowest_empty": -4.21}, "HSE06-D3(BJ)": {"highest_filled": -5.07, "lowest_empty": -4.06}}, "dipole_e_Å": -0.05, "other_bonds_since_the_reactants": "H81–Si84 formed, and Ge11–H81 parted"}, {"state": "the leaving gas", "is": "a molecule of HCl", "lengths_Å": {"Cl85–H83": 1.28}, "stiff_vibrations_per_cm": [2971], "bonded_neighbours_Å": {"H83": "Cl85 1.28", "Cl85": "H83 1.28"}, "loewdin_charges_e": {"H83": 0.28, "Cl85": -0.19, "mean of all atoms": 0.05}, "homo_lumo_gap_eV": {"r²SCAN+rVV10": 7.77, "HSE06-D3(BJ)": 8.29}}]}, "structures": {"about": "Positions in Å of the reacting groups and the atoms that hold them, with the vacuum along +z. The slab is periodic in its plane, so two bonded atoms may be printed a cell apart. The minima and saddles are r²SCAN+rVV10's.", "the path's start": "Ge4 2.01 4.25 15.20; Ge7 0.01 5.64 15.20; Ge8 4.01 5.65 15.22; Ge16 2.00 2.83 13.22; H81 6.01 9.01 16.43; H83 2.01 3.35 16.44; Si84 4.21 6.68 17.37; Cl85 3.25 5.43 18.71; H86 5.64 6.74 17.76; H87 3.61 8.02 17.51", "the saddle": "Ge4 2.09 4.21 15.56; Ge7 0.11 5.63 15.22; Ge8 4.01 5.74 15.11; Ge16 2.02 2.93 13.40; H81 5.49 8.50 16.16; H83 2.80 4.48 17.39; Si84 4.62 7.17 16.94; Cl85 3.44 5.20 18.47; H86 5.82 6.83 17.75; H87 3.70 8.08 17.65", "the path's end": "Ge4 2.05 4.12 15.60; Ge7 0.12 5.61 15.24; Ge8 3.98 5.70 15.22; Ge16 2.00 2.96 13.38; H81 5.36 8.46 16.18; H83 2.89 4.08 17.70; Si84 4.67 7.24 16.92; Cl85 3.54 4.52 18.78; H86 5.78 6.75 17.78; H87 3.63 7.90 17.75"}, "notes_on_the_results": {"doubts": ["By the path's end, H81–Si84 formed, and Ge11–H81 parted too. The equation doesn't show that, and the energies include it."]}, "run_times": ["relaxations with the learned potential PET-MAD and D3(BJ) (87 atoms): 26 s on 8 vCPUs (AMD EPYC).", "search for the step's paths with the learned potential PET-MAD and D3(BJ) (87 atoms): 1,505 s on 16 vCPUs (Intel Xeon).", "r²SCAN+rVV10 relaxation in our DFT code, with the learned potential PET-MAD choosing the steps, 3 runs (85 to 87 atoms): 88 to 214 s each on 16 vCPUs (AMD EPYC, Intel Xeon).", "r²SCAN+rVV10 single point in our DFT code, with a search for lower electronic states, 7 runs (85 to 87 atoms): 113 to 380 s each on 16 vCPUs (AMD EPYC, Intel Xeon).", "r²SCAN+rVV10 search for saddles and their ends in our DFT code, with the learned potential PET-MAD choosing the steps (87 atoms): 1,989 s on 16 vCPUs (AMD EPYC).", "r²SCAN+rVV10 relaxation of a molecule in our DFT code, with the learned potential PET-MAD choosing the steps (2 atoms): 24 s on 8 vCPUs (Intel Xeon).", "r²SCAN+rVV10 single point of a molecule in our DFT code, with a search for lower electronic states (2 atoms): 46 s on 8 vCPUs (Intel Xeon).", "rev-vdW-DF2 single point of a molecule in our DFT code, with a search for lower electronic states (2 atoms): 35 s on 8 vCPUs (Intel Xeon).", "RPBE single point of a molecule in our DFT code, with a search for lower electronic states (2 atoms): 11 s on 8 vCPUs (Intel Xeon).", "HSE06-D3(BJ) single point of a molecule in our DFT code, with a search for lower electronic states (2 atoms): 23 s on 8 vCPUs (Intel Xeon).", "rev-vdW-DF2 single point in our DFT code, with a search for lower electronic states, 2 runs (85 to 87 atoms): 103 to 110 s each on 16 vCPUs (AMD EPYC, Intel Xeon).", "RPBE single point in our DFT code, with a search for lower electronic states, 2 runs (85 to 87 atoms): 62 to 90 s each on 16 vCPUs (AMD EPYC).", "HSE06-D3(BJ) single point in our DFT code, with a search for lower electronic states (87 atoms): 28 s on one H200.", "rev-vdW-DF2 single points on 3 structures in our DFT code, with a search for lower electronic states (87 atoms): 374 s on 16 vCPUs (AMD EPYC).", "RPBE single points on 3 structures in our DFT code, with a search for lower electronic states (87 atoms): 798 s on 16 vCPUs (Intel Xeon).", "HSE06-D3(BJ) single points on 3 structures in our DFT code, with a search for lower electronic states (87 atoms): 2,292 s on 16 vCPUs (AMD EPYC).", "r²SCAN+rVV10 force constants by finite differences in our DFT code, 4 runs (85 to 87 atoms): 885 to 961 s each on 16 vCPUs (AMD EPYC).", "r²SCAN+rVV10 force constants by finite differences in our DFT code (2 atoms): 75 s on 8 vCPUs (Intel Xeon).", "search for the lowest product with the learned potential PET-MAD and D3(BJ) (87 atoms): 242 s on 16 vCPUs (AMD EPYC).", "HSE06-D3(BJ) single point in our DFT code, with a search for lower electronic states (85 atoms): 26 s on one H100.", "ωB97M-V single point in our DFT code, with a search for lower electronic states (85 atoms): 56 s on one H100."]}